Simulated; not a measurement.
{"formula": "Tl4HgI6", "space_group": "P4/mnc", "property": "spin–orbit splittings at the band edges", "method": {"name": "r²SCAN with spin–orbit coupling", "program": "dft", "known_error": "In our tests on 11 semiconductors with no atom heavier than tellurium, r²SCAN's split-off energies were typically 5% under the measured ones (in Carrier and Wei, arXiv:cond-mat/0403409), while its gaps are usually too narrow, and its spin splittings have had only one test against measurement (Sakano et al., arXiv:1205.3005)."}, "notes": ["The bands, and so the gap, were made self-consistent with spin–orbit coupling, with no atom moved.", "The crystal has an inversion, which with time reversal keeps every level twofold, so no band's spins are split.", "The remaining notes are on the crystal's structure and ground state.", "Without spin–orbit coupling, the gap in r²SCAN+rVV10 of a halide of Tl or Pb is typically about 10% too narrow."], "structure": {"cell": {"a": 9.321, "c": 9.296}, "sites": [["Tl", "8g", 0.1458, 0.6458, 0.25], ["Hg", "2a", 0, 0, 0], ["I", "4e", 0, 0, 0.2917], ["I", "8h", 0.1444, 0.327, 0]], "relaxed_in": "r²SCAN+rVV10", "starting_structure": "a measured one from the Crystallography Open Database"}, "values": {"r²SCAN_gap_without_the_coupling_eV": 1.33, "r²SCAN_gap_with_the_coupling_eV": 1.24, "valence_top_at": "Γ", "conduction_bottom_at": "Γ", "valence_spin_splitting_meV": 0, "valence_spin_splitting_coefficient_α_eV_Å": 0, "conduction_spin_splitting_meV": 0, "conduction_spin_splitting_coefficient_α_eV_Å": 0}, "ground_state": {"method": "r²SCAN+rVV10", "program": "dft", "energy_above_hull_meV_per_atom": 0, "magnetic_order": "none"}, "notes_on_the_results": {"notes": ["Without the coupling, neither edge is a threefold level that lies clear of the other bands, so no split-off energy is given.", "The remaining notes are on the crystal's structure and ground state.", "The crystal's relaxation began in space group P4nc with 22 atoms in the primitive cell, and ended within 0.03 Å of the higher symmetry of space group P4/mnc."]}, "run_times": {"this_property": ["r²SCAN single point, 2 runs (22 atoms): 27 s (3×3×3 k-mesh) and 45 s (54 k-points) on 4 vCPUs (AMD EPYC).", "r²SCAN single point with band energies (22 atoms, 3×3×3 k-mesh, bands at 52 k-points): 43 s on 16 vCPUs (AMD EPYC).", "r²SCAN single point with band energies (22 atoms, 3×3×3 k-mesh, bands at 5 k-points): 35 s on 4 vCPUs (AMD EPYC).", "r²SCAN+SOC single point with band energies (22 atoms, 3×3×3 k-mesh, with a search for the band edges over many further k-points): 46 s on 16 vCPUs (AMD EPYC).", "Together these used 31 vCPU-minutes."]}}